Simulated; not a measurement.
{"formula": "CaSiO3", "space_group": "C2/c", "property": "surface energy and band edges", "of": {"face": "(1 1 0)", "termination": "half a plane of CaO2, with O at 0.59 Å, CaSiO at 0.91 Å, O at 1.11 Å, O at 1.59 Å, CaSi at 1.87 Å and 2 O at 2.10 Å beneath it as cut"}, "method": {"name": "r²SCAN on a slab, with HSE06 for the band edges that are marked so", "program": "dft", "known_error": "In our tests on ten faces, ionisation energies were on average 0.4 eV off in HSE06 and 0.8 in r²SCAN, and up to 1.1 and 1.7 too low (MgO), and seven faces' affinities 0.3 and 0.4 eV off on average, and up to 0.9 and 1.2; the surface energy is untested."}, "notes": ["The band edges are the crystal's own, and leave out the face's states in the gap.", "The cut leaves half of one plane on each side, and a face that ends in a whole plane can have very different values.", "The cut breaks 14.7 Ca–O (2.27 to 2.65 Å) bonds per nm², for the two new faces together.", "The slab is bare and stoichiometric. A learned potential (PET-OMat) chose its cut and starting positions, from which r²SCAN relaxed it, with its middle held. A reconstruction may have been missed.", "The remaining notes are on the crystal's structure and ground state.", "A real form can lie above another if it is made at high pressure or temperature. DFT can also misrank two forms, as r²SCAN puts rutile above anatase, and hcp Co above bcc.", "The gap in r²SCAN is typically 20 to 30% too narrow, by our tests."], "caution": "The crystal's structure or ground state is in some doubt; see the notes after the results.", "structure": {"cell": {"a": 11.806, "b": 6.846, "c": 10.513, "beta": 111.26}, "sites": [["Ca", "4c", 0.25, 0.25, 0], ["Ca", "8f", 0.0869, 0.2407, 0.499], ["Si", "4e", 0, 0.8407, 0.25], ["Si", "8f", 0.1281, 0.4528, 0.2447], ["O", "4e", 0, 0.3581, 0.25], ["O", "8f", 0.0499, 0.0558, 0.8948], ["O", "8f", 0.1116, 0.3061, 0.7477], ["O", "8f", 0.1277, 0.4043, 0.096], ["O", "8f", 0.2293, 0.3989, 0.3876]], "relaxed_in": "r²SCAN", "starting_structure": "a measured one from the Crystallography Open Database", "slab": {"atoms": 180, "thickness_A": 17.4, "surface_cell": {"a": 10.51, "b": 13.65, "gamma": 71.7}}}, "values": {"surface_energy_J_per_m2": 0.96, "ionisation_energy_eV": 6.55, "electron_affinity_eV": 1.1, "ionisation_energy_hse06_eV": 7.33, "electron_affinity_hse06_eV": 0.78, "gap_at_face_eV": 4.12, "filled_surface_states_above_valence_top_eV": 0.76, "empty_surface_states_below_conduction_bottom_eV": 0.57, "tensile_surface_stress_averaged_over_directions_N_per_m": 0.1, "outer_atoms_move_out_from_slab_middle_A": {"O": -0.04, "Ca": -0.22}}, "ground_state": {"method": "r²SCAN", "program": "dft", "energy_above_hull_meV_per_atom": 17, "magnetic_order": "none"}, "notes_on_the_results": {"notes": ["The remaining notes are on the crystal's structure and ground state.", "The crystal lies 17 meV per atom above another structure of this formula, a measured one (COD 9005777) in space group P-1."]}, "run_times": {"this_property": ["The learned potential PET-OMat, first guess at the structure, which DFT may not use (30 atoms): 9 s on 4 vCPUs (Intel Xeon).", "The learned potential PET-OMat, screening and relaxations of candidate slabs, 4 runs: from 4.9 min (at most 128 atoms, 1 face) to 20 min (at most 128 atoms, 13 faces) on 16 vCPUs (AMD EPYC), summing to 40 min.", "r²SCAN relaxation in a fixed cell, 8 runs (cell with vacuum): from 27 s (60 atoms, 6 k-points, 8 steps) to 2.5 min (180 atoms, 4 k-points, 5 steps) on 16 vCPUs, summing to 9.2 min.", "r²SCAN single point, 12 runs: from 16 s (60 atoms, 20 k-points) to 1.8 min (180 atoms, 4 k-points, cell with vacuum) on 16 vCPUs, summing to 7.8 min.", "r²SCAN single point, 2 runs (30 atoms): 13 s (30 k-points) and 24 s (36 k-points) on 4 vCPUs.", "r²SCAN single point (60 atoms, 6 k-points, cell with vacuum): 3 s on one H100 GPU.", "r²SCAN single point with band energies, 4 runs (cell with vacuum): from 77 s (90 atoms, 6 k-points, bands at 17 k-points) to 4.7 min (180 atoms, 4 k-points, bands at 14 k-points) on 16 vCPUs (AMD EPYC), summing to 11 min.", "r²SCAN single point with band energies, 2 runs (30 atoms, bands at 1 k-point): 12 s (15 k-points) and 15 s (18 k-points) on 4 vCPUs (AMD EPYC).", "HSE06 single point with band energies (30 atoms, 15 k-points, bands at 1 k-point): 24 s on 16 vCPUs (AMD EPYC).", "HSE06 single point, 2 runs (2 k-points, cell with vacuum): 13 min (90 atoms) and 85 min (120 atoms) on 32 vCPUs (AMD EPYC).", "HSE06 single point, 2 runs (60 atoms, 4 k-points, cell with vacuum): 25 to 36 min each on 16 vCPUs (AMD EPYC).", "Together these used 86 vCPU-hours and 3 s of an H100.", "These runs were for 4 cuts of its faces together."]}}